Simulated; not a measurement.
{"material": "amorphous Y₀.₇P₀.₃O₁.₈ on SiGe", "family": "amorphous insulators on silicon, germanium and other cubic channels", "design": {"channel": "SiGe", "host": "Y", "guest": "P", "share": 0.3, "nitrogen": 0}, "what": "one periodic stack of amorphous Y₀.₇P₀.₃O₁.₈ and SiGe(001), with two interfaces", "formula": "Y28Ge44O88P12Si44", "method": "A stack is periodic, with two abrupt interfaces on SiGe(001), and has no native oxide, interlayer, hydrogen or fixed charge. The insulator has just enough extra anions to take the electrons of the faces' cut bonds. The channel is an unstrained, ordered cell of eight atoms, and not a random alloy. The insulator was melted and quenched between the faces by the learned potential PET-MAD, with every mass set to 25 u, under restraints that keep the channel whole, its back bonds free of anions, the anions apart and the film unpolarised. Then r²SCAN relaxed it for up to about eight steps at one k-point, with the channel's inner planes held, and lined up the two sides by the potentials at their atoms. The insulator's edges are medians over 6 cells of the glass alone, which PET-MAD quenched and r²SCAN relaxed. They are from PBE0 with 1/ε∞ of exact exchange, in one snapshot of PET-MAD's zero-point and 300 K vibrations. The channel's edges are HSE06's at r²SCAN's lattice, with the valence edge raised as spin–orbit coupling raises r²SCAN's. The code is our DFT code, but for the channel's lattice and spin–orbit shift and the glass's ε∞, which are VASP's.", "check_against_measurements": {"summary": "This method failed its check, against internal photoemission from one group on 12 channels and photoemission from seven groups on silicon. Between channels, a change in the insulator's conduction edge over the channel's valence edge was 0.68 eV off (root mean square), where 0.5 was allowed and predicting no change gives 0.70. A change of insulator was 0.69 eV off for electrons, against 0.64, and 0.87 for holes, against 0.92. Without silica, both were about twice as far off as predicting no change. Against internal photoemission, the conduction edges of insulators other than silica lay 0.5 eV too low on silicon, on average, and 0.5 eV too high on germanium. Barriers for holes were 0.7 eV too high on average, and Al₂O₃'s and HfO₂'s on silicon 0.9 to 2.3 eV too high. Nine of the alloy channels weren't compared, SiGe among them. The channel's gap, which the barrier for electrons subtracts, is unchecked, as are the density, the permittivity and the bonds.", "properties": {}}, "caveats": ["The potential feels no long-range field, and it sets where the ions near the interface end up, and so the interface's dipole. Melting eight pairs again in r²SCAN moved their mean barriers by up to 0.7 eV, and the standard errors leave that out.", "A stack has a gap if r²SCAN gives it over 0.3 eV at its one k-point. The others are averaged in, and the mean is unsound if they are the majority.", "By our own rule, a cell is partly crystallised if its cations' strongest Bragg peak is over half a perfect crystal's. Glassy ones have 0.15 to 0.4 of it, and some lie between.", "The hybrid's gaps of these glasses can miss those of real films by about 2 eV either way. Silica's is 9.9 eV against a measured 8.9 (Afanas'ev and Stesmans, 2000)."], "this_stack": {"electron_barrier_ev": 1.904, "hole_barrier_ev": 4.274, "r2scan_gap_at_one_k_point_ev": 1.127}, "mean_of_all_stacks": {"electron_barrier_ev": 2.742, "hole_barrier_ev": 3.435, "percent_with_a_gap": 100.0}, "partly_crystallised": false, "strongest_bragg_peak_of_the_cations": 0.277, "mean_atom_of_the_channel_faces": {"bonds_to_insulator_anions": 2.062, "bonds_to_insulator_cations": 0.0, "bonds_along_the_face": 0.0, "share_with_under_four_bonds": 0.0}, "largest_force_left_ev_angstrom": 0.362, "quench_ps": 13.8, "structure_from_learned_potential": {"lattice_angstrom": [[11.106, 0.0, 0.0], [0.0, 11.106, 0.0], [0.0, 0.0, 31.393]], "sites_fractional": [["Si", 0.9949, 0.9821, 0.4447], ["Ge", 0.2787, 0.2681, 0.4463], ["Si", 0.0079, 0.5083, 0.4407], ["Ge", 0.2203, 0.7273, 0.4411], ["Si", 0.5023, 0.0116, 0.4386], ["Ge", 0.7044, 0.2284, 0.4454], ["Si", 0.4924, 0.4754, 0.4436], ["Ge", 0.7782, 0.778, 0.4411], ["Si", 0.1257, 0.3735, 0.4008], ["Ge", 0.3772, 0.1291, 0.3952], ["Si", 0.1148, 0.8718, 0.3962], ["Ge", 0.3803, 0.6179, 0.4015], ["Si", 0.6133, 0.3693, 0.3951], ["Ge", 0.8802, 0.1286, 0.4046], ["Si", 0.6203, 0.8769, 0.399], ["Ge", 0.8816, 0.6258, 0.3963], ["Si", 0.0023, 0.2501, 0.3565], ["Ge", 0.2447, 0.9993, 0.3544], ["Si", 0.0014, 0.7489, 0.3515], ["Ge", 0.2477, 0.5002, 0.3552], ["Si", 0.4998, 0.2481, 0.3508], ["Ge", 0.7508, 0.0045, 0.3562], ["Si", 0.5011, 0.7473, 0.356], ["Ge", 0.7451, 0.4992, 0.3547], ["Si", 0.1223, 0.125, 0.3096], ["Ge", 0.3778, 0.375, 0.3096], ["Si", 0.1223, 0.625, 0.3096], ["Ge", 0.3778, 0.875, 0.3096], ["Si", 0.6223, 0.125, 0.3096], ["Ge", 0.8778, 0.375, 0.3096], ["Si", 0.6223, 0.625, 0.3096], ["Ge", 0.8778, 0.875, 0.3096], ["Si", 0.0027, 0.0, 0.2653], ["Ge", 0.2472, 0.25, 0.2653], ["Si", 0.0027, 0.5, 0.2653], ["Ge", 0.2472, 0.75, 0.2653], ["Si", 0.5027, 0.0, 0.2653], ["Ge", 0.7472, 0.25, 0.2653], ["Si", 0.5027, 0.5, 0.2653], ["Ge", 0.7472, 0.75, 0.2653], ["Si", 0.1223, 0.375, 0.2211], ["Ge", 0.3778, 0.125, 0.2211], ["Si", 0.1223, 0.875, 0.2211], ["Ge", 0.3778, 0.625, 0.2211], ["Si", 0.6223, 0.375, 0.2211], ["Ge", 0.8778, 0.125, 0.2211], ["Si", 0.6223, 0.875, 0.2211], ["Ge", 0.8778, 0.625, 0.2211], ["Si", 0.0027, 0.25, 0.1769], ["Ge", 0.2472, 0.0, 0.1769], ["Si", 0.0027, 0.75, 0.1769], ["Ge", 0.2472, 0.5, 0.1769], ["Si", 0.5027, 0.25, 0.1769], ["Ge", 0.7472, 0.0, 0.1769], ["Si", 0.5027, 0.75, 0.1769], ["Ge", 0.7472, 0.5, 0.1769], ["Si", 0.1223, 0.125, 0.1327], ["Ge", 0.3778, 0.375, 0.1327], ["Si", 0.1223, 0.625, 0.1327], ["Ge", 0.3778, 0.875, 0.1327], ["Si", 0.6223, 0.125, 0.1327], ["Ge", 0.8778, 0.375, 0.1327], ["Si", 0.6223, 0.625, 0.1327], ["Ge", 0.8778, 0.875, 0.1327], ["Si", 0.9981, 0.0025, 0.0889], ["Ge", 0.2453, 0.2532, 0.0836], ["Si", 0.0048, 0.4984, 0.0864], ["Ge", 0.2484, 0.7473, 0.0892], ["Si", 0.5023, 0.0017, 0.0871], ["Ge", 0.7567, 0.2405, 0.0892], ["Si", 0.5068, 0.4974, 0.089], ["Ge", 0.7519, 0.7456, 0.0843], ["Si", 0.1146, 0.3782, 0.0358], ["Ge", 0.3907, 0.1373, 0.04], ["Si", 0.1154, 0.8714, 0.0475], ["Ge", 0.3846, 0.6238, 0.0462], ["Si", 0.6321, 0.3701, 0.0484], ["Ge", 0.8999, 0.1401, 0.0412], ["Si", 0.6192, 0.8733, 0.0416], ["Ge", 0.8916, 0.6209, 0.0382], ["Si", 0.9991, 0.3302, 0.972], ["Ge", 0.2575, 0.9873, 0.0072], ["Si", 0.0336, 0.7369, 0.9952], ["Ge", 0.2425, 0.5303, 0.9969], ["Si", 0.5398, 0.2491, 0.9967], ["Ge", 0.736, 0.0254, 0.0043], ["Si", 0.4767, 0.764, 0.9997], ["Ge", 0.7628, 0.4747, 0.9987], ["Y", 0.0277, 0.1747, 0.6474], ["O", 0.4083, 0.9858, 0.8032], ["Y", 0.1092, 0.0843, 0.9039], ["O", 0.1065, 0.3792, 0.8284], ["O", 0.5654, 0.5205, 0.7371], ["O", 0.668, 0.1436, 0.5779], ["Y", 0.9582, 0.8396, 0.6551], ["Y", 0.4351, 0.6406, 0.6942], ["O", 0.2622, 0.4991, 0.674], ["O", 0.8757, 0.4073, 0.7919], ["O", 0.6454, 0.1534, 0.9808], ["O", 0.4816, 0.3144, 0.5892], ["O", 0.629, 0.6555, 0.6638], ["O", 0.8486, 0.6706, 0.6376], ["O", 0.5203, 0.3881, 0.6752], ["Y", 0.9377, 0.0116, 0.8092], ["O", 0.5272, 0.1759, 0.8171], ["O", 0.231, 0.7793, 0.4939], ["Y", 0.7483, 0.4861, 0.5094], ["O", 0.0066, 0.2007, 0.946], ["O", 0.1658, 0.8569, 0.8772], ["Y", 0.8522, 0.8585, 0.9073], ["O", 0.0839, 0.8357, 0.711], ["O", 0.87, 0.29, 0.8641], ["O", 0.4887, 0.7795, 0.8318], ["O", 0.5814, 0.5971, 0.8627], ["O", 0.1057, 0.4662, 0.7358], ["P", 0.8562, 0.7553, 0.537], ["Y", 0.4726, 0.5025, 0.806], ["Y", 0.3241, 0.0181, 0.6201], ["O", 0.4963, 0.7892, 0.7297], ["P", 0.5629, 0.3876, 0.7228], ["O", 0.0969, 0.7318, 0.6167], ["O", 0.1632, 0.7639, 0.8035], ["Y", 0.1771, 0.5552, 0.7945], ["Y", 0.7761, 0.1008, 0.7246], ["O", 0.7554, 0.4282, 0.5741], ["O", 0.082, 0.0243, 0.4821], ["Y", 0.1129, 0.6541, 0.5337], ["O", 0.7705, 0.7223, 0.4971], ["O", 0.6853, 0.3354, 0.8221], ["O", 0.267, 0.2476, 0.7994], ["O", 0.0309, 0.4607, 0.6645], ["P", 0.169, 0.2561, 0.8328], ["Y", 0.5393, 0.9861, 0.8522], ["O", 0.6442, 0.1782, 0.8814], ["O", 0.0317, 0.0347, 0.7427], ["O", 0.1084, 0.6053, 0.4609], ["O", 0.9226, 0.0135, 0.6256], ["O", 0.7731, 0.4717, 0.6602], ["O", 0.8495, 0.3467, 0.9729], ["O", 0.3129, 0.5175, 0.8413], ["O", 0.6545, 0.1452, 0.6635], ["O", 0.3934, 0.055, 0.5581], ["P", 0.2328, 0.756, 0.6079], ["O", 0.9208, 0.4517, 0.476], ["O", 0.969, 0.8202, 0.8418], ["O", 0.678, 0.6947, 0.8002], ["O", 0.8987, 0.235, 0.696], ["Y", 0.5247, 0.1873, 0.5356], ["O", 0.774, 0.989, 0.9496], ["O", 0.3105, 0.5092, 0.9447], ["P", 0.5862, 0.2618, 0.8486], ["O", 0.6849, 0.3253, 0.7273], ["Y", 0.3545, 0.8194, 0.7767], ["Y", 0.5129, 0.5076, 0.9277], ["O", 0.3692, 0.8675, 0.9933], ["O", 0.4798, 0.7105, 0.951], ["O", 0.0882, 0.1424, 0.8309], ["Y", 0.3893, 0.1357, 0.7636], ["O", 0.2206, 0.199, 0.6059], ["O", 0.7768, 0.9149, 0.6849], ["O", 0.9746, 0.2826, 0.5938], ["O", 0.2075, 0.9898, 0.9528], ["O", 0.0958, 0.6376, 0.8624], ["O", 0.581, 0.5379, 0.4767], ["O", 0.2533, 0.9724, 0.7399], ["O", 0.3143, 0.7742, 0.647], ["O", 0.9775, 0.8074, 0.5252], ["O", 0.2751, 0.6584, 0.5776], ["O", 0.4096, 0.9508, 0.4705], ["O", 0.2312, 0.8802, 0.5824], ["Y", 0.3484, 0.3243, 0.6395], ["O", 0.5059, 0.3627, 0.8641], ["P", 0.1291, 0.9648, 0.7176], ["O", 0.3416, 0.6121, 0.7606], ["O", 0.0969, 0.4694, 0.5568], ["P", 0.1468, 0.4345, 0.6903], ["P", 0.5377, 0.0778, 0.6768], ["O", 0.3961, 0.3762, 0.4629], ["Y", 0.661, 0.3169, 0.6174], ["O", 0.804, 0.6313, 0.7145], ["P", 0.7583, 0.6108, 0.6681], ["Y", 0.1247, 0.2831, 0.5505], ["Y", 0.9327, 0.4787, 0.6005], ["P", 0.6127, 0.719, 0.8418], ["O", 0.148, 0.0188, 0.6719], ["O", 0.1554, 0.6644, 0.9794], ["O", 0.836, 0.1853, 0.7932], ["O", 0.7782, 0.9542, 0.7743], ["Y", 0.7331, 0.9882, 0.6119], ["O", 0.1776, 0.2996, 0.6854], ["O", 0.4664, 0.3303, 0.7518], ["O", 0.5564, 0.0527, 0.7244], ["O", 0.9699, 0.7932, 0.9539], ["O", 0.6844, 0.5325, 0.9554], ["O", 0.6796, 0.8117, 0.8703], ["Y", 0.2597, 0.973, 0.5126], ["P", 0.8288, 0.3048, 0.8188], ["Y", 0.1819, 0.4632, 0.8943], ["O", 0.5906, 0.1107, 0.4631], ["O", 0.4976, 0.3319, 0.9584], ["Y", 0.8787, 0.4136, 0.7209], ["O", 0.2506, 0.2085, 0.498], ["O", 0.0532, 0.4337, 0.9423], ["Y", 0.694, 0.8039, 0.7378], ["O", 0.6886, 0.2988, 0.4953], ["O", 0.5227, 0.9732, 0.6456], ["O", 0.919, 0.0314, 0.8829], ["O", 0.418, 0.1519, 0.6728], ["O", 0.8755, 0.9003, 0.4536], ["P", 0.0977, 0.77, 0.8476], ["O", 0.8885, 0.6238, 0.5509], ["Y", 0.8102, 0.1784, 0.9238], ["O", 0.7837, 0.8309, 0.5682], ["O", 0.2139, 0.2544, 0.8802], ["O", 0.4245, 0.9679, 0.9007], ["Y", 0.3227, 0.8349, 0.9248]]}, "structure_after_r2scan": {"lattice_angstrom": [[11.106, 0.0, 0.0], [0.0, 11.106, 0.0], [0.0, 0.0, 31.393]], "sites_fractional": [["Si", 0.9967, 0.984, 0.4449], ["Ge", 0.282, 0.2699, 0.4465], ["Si", 0.0137, 0.5101, 0.4414], ["Ge", 0.2237, 0.7309, 0.4407], ["Si", 0.5083, 0.0142, 0.439], ["Ge", 0.7102, 0.2306, 0.4446], ["Si", 0.4949, 0.4749, 0.444], ["Ge", 0.7835, 0.782, 0.4414], ["Si", 0.1282, 0.3734, 0.4013], ["Ge", 0.3793, 0.129, 0.3959], ["Si", 0.1152, 0.8722, 0.3965], ["Ge", 0.3829, 0.6207, 0.4029], ["Si", 0.6151, 0.369, 0.3954], ["Ge", 0.8831, 0.1309, 0.4051], ["Si", 0.6232, 0.876, 0.3998], ["Ge", 0.8835, 0.6265, 0.3974], ["Si", 0.0031, 0.2511, 0.3562], ["Ge", 0.2455, 0.9994, 0.3543], ["Si", 0.0017, 0.7494, 0.3515], ["Ge", 0.25, 0.5015, 0.3556], ["Si", 0.5002, 0.2492, 0.3507], ["Ge", 0.7526, 0.0051, 0.3565], ["Si", 0.5024, 0.7481, 0.3558], ["Ge", 0.7463, 0.4996, 0.3547], ["Si", 0.1223, 0.125, 0.3096], ["Ge", 0.3778, 0.375, 0.3096], ["Si", 0.1223, 0.625, 0.3096], ["Ge", 0.3778, 0.875, 0.3096], ["Si", 0.6223, 0.125, 0.3096], ["Ge", 0.8778, 0.375, 0.3096], ["Si", 0.6223, 0.625, 0.3096], ["Ge", 0.8778, 0.875, 0.3096], ["Si", 0.0027, 0.0, 0.2653], ["Ge", 0.2472, 0.25, 0.2653], ["Si", 0.0027, 0.5, 0.2653], ["Ge", 0.2472, 0.75, 0.2653], ["Si", 0.5027, 0.0, 0.2653], ["Ge", 0.7472, 0.25, 0.2653], ["Si", 0.5027, 0.5, 0.2653], ["Ge", 0.7472, 0.75, 0.2653], ["Si", 0.1223, 0.375, 0.2211], ["Ge", 0.3778, 0.125, 0.2211], ["Si", 0.1223, 0.875, 0.2211], ["Ge", 0.3778, 0.625, 0.2211], ["Si", 0.6223, 0.375, 0.2211], ["Ge", 0.8778, 0.125, 0.2211], ["Si", 0.6223, 0.875, 0.2211], ["Ge", 0.8778, 0.625, 0.2211], ["Si", 0.0027, 0.25, 0.1769], ["Ge", 0.2472, 0.0, 0.1769], ["Si", 0.0027, 0.75, 0.1769], ["Ge", 0.2472, 0.5, 0.1769], ["Si", 0.5027, 0.25, 0.1769], ["Ge", 0.7472, 0.0, 0.1769], ["Si", 0.5027, 0.75, 0.1769], ["Ge", 0.7472, 0.5, 0.1769], ["Si", 0.1223, 0.125, 0.1327], ["Ge", 0.3778, 0.375, 0.1327], ["Si", 0.1223, 0.625, 0.1327], ["Ge", 0.3778, 0.875, 0.1327], ["Si", 0.6223, 0.125, 0.1327], ["Ge", 0.8778, 0.375, 0.1327], ["Si", 0.6223, 0.625, 0.1327], ["Ge", 0.8778, 0.875, 0.1327], ["Si", 0.9956, 0.0036, 0.0892], ["Ge", 0.2454, 0.253, 0.0845], ["Si", 0.0048, 0.498, 0.0869], ["Ge", 0.2491, 0.7461, 0.0898], ["Si", 0.5012, 0.002, 0.0871], ["Ge", 0.7576, 0.2395, 0.0896], ["Si", 0.5069, 0.4979, 0.089], ["Ge", 0.7515, 0.746, 0.085], ["Si", 0.1174, 0.3781, 0.0366], ["Ge", 0.3865, 0.1364, 0.0401], ["Si", 0.1122, 0.8691, 0.0496], ["Ge", 0.3865, 0.6254, 0.0454], ["Si", 0.6326, 0.3688, 0.0494], ["Ge", 0.9025, 0.143, 0.0401], ["Si", 0.6223, 0.8761, 0.0416], ["Ge", 0.8894, 0.6199, 0.0392], ["Si", 0.0079, 0.3321, 0.9723], ["Ge", 0.2529, 0.9825, 0.0101], ["Si", 0.0293, 0.7386, 0.9973], ["Ge", 0.2394, 0.5355, 0.9969], ["Si", 0.5361, 0.2506, 0.9989], ["Ge", 0.736, 0.0313, 0.0045], ["Si", 0.4769, 0.771, 0.0009], ["Ge", 0.7661, 0.4695, 0.0003], ["Y", 0.0421, 0.1802, 0.6481], ["O", 0.4557, 0.9834, 0.8001], ["Y", 0.1373, 0.0823, 0.9043], ["O", 0.1142, 0.3784, 0.8259], ["O", 0.5716, 0.5262, 0.738], ["O", 0.676, 0.1475, 0.5781], ["Y", 0.9634, 0.8417, 0.6579], ["Y", 0.4361, 0.6492, 0.6935], ["O", 0.2693, 0.5098, 0.674], ["O", 0.8761, 0.4069, 0.7916], ["O", 0.6396, 0.1538, 0.9823], ["O", 0.4895, 0.3161, 0.5894], ["O", 0.6323, 0.6633, 0.6654], ["O", 0.8524, 0.6779, 0.6397], ["O", 0.5263, 0.3949, 0.6756], ["Y", 0.9459, 0.0104, 0.8103], ["O", 0.506, 0.1937, 0.8267], ["O", 0.2375, 0.7833, 0.4937], ["Y", 0.7541, 0.4876, 0.509], ["O", 0.0228, 0.2044, 0.9451], ["O", 0.1564, 0.8457, 0.8805], ["Y", 0.8537, 0.8627, 0.9079], ["O", 0.0984, 0.8436, 0.7109], ["O", 0.8722, 0.29, 0.8633], ["O", 0.4472, 0.7989, 0.857], ["O", 0.5771, 0.6159, 0.8692], ["O", 0.1138, 0.4739, 0.7356], ["P", 0.8641, 0.7587, 0.5368], ["Y", 0.4882, 0.5184, 0.8071], ["Y", 0.3369, 0.022, 0.62], ["O", 0.4896, 0.8027, 0.7263], ["P", 0.571, 0.3937, 0.7228], ["O", 0.1032, 0.7409, 0.6191], ["O", 0.1698, 0.7669, 0.8051], ["Y", 0.1889, 0.5571, 0.7942], ["Y", 0.7975, 0.0976, 0.7227], ["O", 0.7621, 0.4321, 0.5743], ["O", 0.0845, 0.0253, 0.4826], ["Y", 0.1201, 0.6562, 0.5326], ["O", 0.7759, 0.7252, 0.4983], ["O", 0.6861, 0.3289, 0.821], ["O", 0.2697, 0.2406, 0.7959], ["O", 0.0375, 0.4725, 0.6646], ["P", 0.1764, 0.2553, 0.8307], ["Y", 0.5144, 0.0116, 0.8632], ["O", 0.6477, 0.1861, 0.8848], ["O", 0.0362, 0.0386, 0.7426], ["O", 0.1162, 0.6065, 0.461], ["O", 0.932, 0.0192, 0.6304], ["O", 0.7774, 0.4801, 0.6614], ["O", 0.8572, 0.3466, 0.9723], ["O", 0.3236, 0.5164, 0.8407], ["O", 0.669, 0.1523, 0.6636], ["O", 0.4019, 0.0607, 0.5588], ["P", 0.2369, 0.7658, 0.6079], ["O", 0.9333, 0.4568, 0.4796], ["O", 0.9676, 0.8133, 0.8404], ["O", 0.5955, 0.7248, 0.8027], ["O", 0.9119, 0.2423, 0.6965], ["Y", 0.5342, 0.1886, 0.5345], ["O", 0.7737, 0.9949, 0.9489], ["O", 0.3084, 0.5197, 0.9443], ["P", 0.5892, 0.273, 0.853], ["O", 0.6941, 0.3337, 0.7267], ["Y", 0.3676, 0.8235, 0.7802], ["Y", 0.5127, 0.512, 0.9314], ["O", 0.3701, 0.8731, 0.9927], ["O", 0.4836, 0.7208, 0.9518], ["O", 0.0949, 0.1421, 0.8313], ["Y", 0.4079, 0.138, 0.764], ["O", 0.2275, 0.2034, 0.6063], ["O", 0.7803, 0.9163, 0.6847], ["O", 0.9807, 0.2874, 0.5956], ["O", 0.1903, 0.9759, 0.9575], ["O", 0.0956, 0.6297, 0.8597], ["O", 0.5836, 0.5338, 0.4783], ["O", 0.2585, 0.9775, 0.7469], ["O", 0.3222, 0.7852, 0.6461], ["O", 0.986, 0.8081, 0.5243], ["O", 0.2784, 0.6682, 0.5777], ["O", 0.4198, 0.9599, 0.4739], ["O", 0.2334, 0.8901, 0.5828], ["Y", 0.3558, 0.3289, 0.639], ["O", 0.5278, 0.3844, 0.8696], ["P", 0.1411, 0.9727, 0.7198], ["O", 0.3535, 0.6212, 0.7622], ["O", 0.1054, 0.4732, 0.5591], ["P", 0.1538, 0.4448, 0.6897], ["P", 0.5526, 0.0842, 0.6766], ["O", 0.3991, 0.3763, 0.4645], ["Y", 0.6678, 0.321, 0.617], ["O", 0.8048, 0.6415, 0.7166], ["P", 0.7615, 0.6186, 0.67], ["Y", 0.1274, 0.2877, 0.5501], ["Y", 0.9385, 0.484, 0.6008], ["P", 0.5759, 0.7436, 0.8512], ["O", 0.1705, 0.0329, 0.6761], ["O", 0.1525, 0.6699, 0.9805], ["O", 0.8418, 0.183, 0.7929], ["O", 0.7929, 0.9511, 0.7726], ["Y", 0.7437, 0.993, 0.6111], ["O", 0.1851, 0.3104, 0.6844], ["O", 0.4785, 0.332, 0.7524], ["O", 0.5744, 0.0544, 0.7237], ["O", 0.958, 0.7896, 0.9564], ["O", 0.6848, 0.531, 0.9583], ["O", 0.6638, 0.8364, 0.8709], ["Y", 0.264, 0.9781, 0.5123], ["P", 0.8311, 0.3024, 0.8179], ["Y", 0.1865, 0.4617, 0.8933], ["O", 0.5987, 0.113, 0.4631], ["O", 0.4889, 0.3347, 0.9615], ["Y", 0.8863, 0.4181, 0.7208], ["O", 0.2509, 0.2111, 0.4985], ["O", 0.0615, 0.4376, 0.943], ["Y", 0.6865, 0.8171, 0.7371], ["O", 0.7005, 0.2984, 0.4956], ["O", 0.5366, 0.981, 0.6449], ["O", 0.9316, 0.0303, 0.8837], ["O", 0.4322, 0.1574, 0.6742], ["O", 0.875, 0.9065, 0.4562], ["P", 0.0961, 0.7642, 0.8474], ["O", 0.8952, 0.629, 0.5526], ["Y", 0.8281, 0.1777, 0.9234], ["O", 0.7964, 0.838, 0.5685], ["O", 0.2267, 0.2582, 0.8774], ["O", 0.3555, 0.0055, 0.8965], ["Y", 0.3176, 0.8356, 0.9244]]}, "definitions": "The barrier for holes is the channel's valence edge less the insulator's, and that for electrons is the insulator's conduction edge less the channel's. By our own rule, the glass's valence edge passes over one filled level for every 20 anions, which in oxides usually puts it 0.2 to 0.7 eV under the highest, and with nitrogen can put it further. Its conduction edge passes over up to as many empty levels that are spread over fewer than ten atoms.", "run_times": ["r²SCAN and HSE06 on the channel's crystal in our DFT code (8 atoms): 40 s on 16 vCPUs (AMD EPYC).", "melt, quench and vibrations of the glass with PET-MAD, 6 runs (101 atoms): 1,452 to 2,289 s each on 4 vCPUs (AMD EPYC).", "r²SCAN relaxation of the glass in our DFT code, 6 runs (101 atoms): 129 to 437 s each on 16 vCPUs (AMD EPYC).", "levels of the glass in our DFT code, once with HSE06 and twice with dielectric-dependent PBE0, 6 runs (101 atoms): 184 to 382 s each on 16 vCPUs (AMD EPYC).", "melt and quench of the insulator on the channel with PET-MAD, 10 runs (216 atoms): 576 to 1,354 s each on 16 vCPUs (AMD EPYC, Intel Xeon).", "r²SCAN relaxation of the stack in our DFT code, 10 runs (216 atoms): 161 to 466 s each on 16 vCPUs (AMD EPYC, Intel Xeon)."]}